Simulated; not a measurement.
{"material": "amorphous Sb₂₀Te₈₀", "family": "chalcogenide glasses", "design": {"Ge": 0, "As": 0, "Sb": 20, "Si": 0, "Ga": 0, "chalcogens": {"Te": 100}}, "nominal_atomic_percent": {"Sb": 20, "Te": 80.0}, "method": "A learned potential (a NEP fitted to r²SCAN-D3) cooled 16 melts of about 400 atoms from 1400 K at 0.5 K/ps in LAMMPS. The melts were cooled under 0.1 GPa, which was then released. The densities and neighbours are the potential's, at 300 K, over the 11 that stayed amorphous. The mean coordination counts an atom's neighbours, which lie within 1.18 times the sum of the covalent radii. The neighbours are counted in the same way. The rest are means over small cells, which the potential quenched faster. r²SCAN-D3 in the DFT code relaxed the atoms without spin, in a cell whose volume the potential had set, and HSE06 was run on the result. A gap lies between a cell's highest filled and lowest empty levels at Γ. The gap without tail states leaves about four orbitals per hundred atoms out of each band. The formation energy is from the elements' crystals, with no correction. The quench is many orders of magnitude faster than any real melt's, and the glass has no hydrogen or pores, so a deposited film may be denser or lighter. This composition may crystallise or unmix when it is really melted. In tests r²SCAN-D3 lowered the potential's resting cells by 20 to 75 meV/atom, so the potential's structures are approximate. No glass with Sb and without Ge was compared with measurements. In such selenides this potential has given Sb four Se at 2.72 Å, where measured Ge–Ga–Sb–Se glasses have three at 2.58 Å, so this network may be its artefact.", "check_against_measurements": {"summary": "This method's density was compared with 44 bulk chalcogenide glasses. It was 5% low on average and 12% low at worst, and a change between any two was off by 4.4% (root mean square). Between like glasses of one series it did no better than keeping the volume of an atom constant. The error follows the composition, for a reason that is unchecked. Ge–As–Se glasses with at most 25% Ge and at least 60% Se were 6 to 10% too light and GeS₂ 12%, while selenides with 33 to 40% Ge were within 2%, glasses with Ga within about 3%, and tellurides 0 to 5% too light. The number density is the same quantity over the known mean mass, so it has the same errors. No deposited film was compared, and nor was any gap, formation energy or coordination number.", "properties": {"density": {"bar": "met", "least_change_taken_as_resolved": "13%"}, "number density": {"bar": "met", "least_change_taken_as_resolved": "13%"}}}, "density_g_per_cm3": {"mean": 6.08, "standard_error": 0.008}, "atoms_per_nm3": {"mean": 28.958, "standard_error": 0.04}, "mean_coordination": {"mean": 3.066, "standard_error": 0.023}, "formation_energy_ev_per_atom": {"mean": 0.049, "standard_error": 0.001}, "r2scan_gap_ev": {"mean": 0.294, "standard_error": 0.029}, "r2scan_gap_without_tail_states_ev": {"mean": 0.786, "standard_error": 0.023}, "hse06_gap_ev": {"mean": 0.42, "standard_error": 0.036}, "hse06_gap_without_tail_states_ev": {"mean": 1.023, "standard_error": 0.031}, "each_glass_density_g_per_cm3": [6.11, 6.094, 6.119, 6.056, 6.068, 6.08, 6.071, 6.11, 6.045, 6.033, 6.089], "neighbours": {"Sb": {"Sb": {"number": 0.014, "distance_angstrom": 3.026}, "Te": {"number": 4.16, "distance_angstrom": 3.007}}, "Te": {"Sb": {"number": 1.04, "distance_angstrom": 3.007}, "Te": {"number": 1.749, "distance_angstrom": 2.982}}}, "small_cells": {"asked": 6, "relaxed": 6, "with_hse06": 6, "whose_relaxation_ended_early": 0, "with_crystalline_order": 0}, "run_times": ["a learned potential's quench at 0.5 K/ps in LAMMPS, 4 melts to a run, 4 runs (400 atoms): 5,866 to 5,927 s each on 4 vCPUs (AMD EPYC).", "a learned potential's quench of 6 small cells in LAMMPS (80 atoms): 299 s on 4 vCPUs (AMD EPYC).", "r²SCAN-D3 relaxation, 6 runs (80 atoms): 331 to 636 s each on 16 vCPUs (AMD EPYC).", "r²SCAN-D3 single point, 6 runs (80 atoms): 13 to 20 s each on 16 vCPUs (AMD EPYC).", "HSE06 single point, 6 runs (80 atoms): 42 to 78 s each on 16 vCPUs (AMD EPYC)."]}